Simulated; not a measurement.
{"formula": "Tl3CuF6", "space_group": "I4/mmm", "property": "magnetic ground state among collinear orders", "method": {"name": "r²SCAN+U (U = 3 eV on Cu)", "program": "dft", "known_error": "It can choose the wrong order, or give one to a crystal that really has none, and on three antiferromagnets of divalent Cu in our tests, r²SCAN with a U made the strongest coupling 1.3 to 1.9 times the measured one. Its competing phases and elements may have used any of our builds. Put on one zero, their energies agreed within 0.13 meV per atom in nine of ten, but about one magnetic run in fifty ended in another state."}, "notes": ["The moments are spins alone, and a site's is that within a sphere whose radius is about 0.4 of its atom's shortest bond.", "A label such as Tl1 counts that element's sites, in the structure's order.", "The values with spin–orbit coupling rest on a further run, with no atom moved and the spins started along c. All the others leave it out.", "In our tests on five chlorides and bromides, the gap in r²SCAN with a U was up to 1.5 eV too narrow. We have tested no fluoride, whose gap may be several eV too narrow.", "Where Cu is beyond divalent, the gap and the moments can be false: r²SCAN with a U gave both to LaCuO₃, whose films are paramagnetic metals (Wang et al., arXiv:2504.07369, 2025).", "With a U, an order of the d orbitals can distort a crystal far more than it really does."], "caution": "Some of these results are doubtful; see the notes after them.", "values": {"magnetic_order": "antiferromagnetic", "kind_of_order_is_decided_in_this_method": true, "net_moment_μB_per_formula_unit": 0.0, "site_moments_μB": {"Tl1": [0.15, -0.15], "Cu": [0.74, -0.74], "F1": [0.09, -0.09]}, "with_spin_orbit": {"sizes_of_spin_moments_μB": {"Tl": {"from": 0.0, "to": 0.15}, "Cu": 0.73}}, "without_it_on_the_same_k_points": {"sizes_of_spin_moments_μB": {"Tl": {"from": 0.0, "to": 0.15}, "Cu": 0.74}}, "list_of_orders": [{"order": "the ground state's order (spins opposed in none of the Cu–Cu pairs at 6.06 Å and all at 6.24 Å)", "energy_meV_per_magnetic_atom": -39}, {"order": "parallel spins on Cu", "energy_meV_per_magnetic_atom": 0}, {"order": "spins opposed in half of the Cu–Cu pairs at 6.06 Å and half at 6.24 Å", "energy_meV_per_magnetic_atom": 62}, {"order": "spins opposed in all of the Cu–Cu pairs at 6.06 Å and half at 6.24 Å", "energy_meV_per_magnetic_atom": 88}]}, "structure": {"cell": {"a": 6.074, "c": 9.023}, "sites": [["Tl", "2a", 0, 0, 0], ["Tl", "4d", 0, 0.5, 0.25], ["Cu", "2b", 0, 0, 0.5], ["F", "4e", 0, 0, 0.2565], ["F", "8h", 0.2755, 0.2755, 0]], "relaxed_in": "r²SCAN+U (U = 3 eV on Cu)", "starting_structure": "a calculated one from the Open Quantum Materials Database"}, "ground_state": {"method": "r²SCAN+U", "program": "dft", "energy_above_hull_meV_per_atom": 79}, "notes_on_the_results": {"notes": ["By their coarse meshes of k-points, the list's energies can be several meV off.", "The crystal's relaxation began in space group Fm-3m with 10 atoms in the primitive cell, and didn't keep that symmetry.", "Spins are parallel out to 6.07 Å, and opposed in all of the Cu–Cu pairs at 6.23 Å and in none at 8.59 Å. The spins form alternating (001) layers, 4.5 Å apart. In the usual cubic axes of the undistorted crystal, they are (100) layers. With its spins parallel, the net moment is 0.22 μB per formula unit, which counts the spin outside the spheres too.", "This is the lowest state found from five collinear starts. The list's distances and energies, per Cu, are from rougher runs with fewer k-points, on the structure relaxed from parallel spins. With the two compared states relaxed and with the full k-points, this state lies 39 meV per Cu below parallel spins. The list leaves out the state without moments, which lies at +396.", "The electrons with a U may settle in several states, and this is the lowest that a search found in this cell. The orbitals with a U have less symmetry than the starting structure, and the atoms were free to follow. A run that starts from free atoms' orbitals, with high parallel spins, ends instead in a metal. That lies 5 meV per atom above the lowest state that a search of the orbitals finds, with both on a starting guess that a learned potential had relaxed and DFT hadn't."]}}